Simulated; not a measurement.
{"formula": "MoCr2Si", "space_group": "P4_2/mmc", "property": "altermagnetism and spin splitting", "method": {"name": "r²SCAN", "program": "dft", "known_error": "Its classing of a given order agreed with a second analysis for all 137 antiferromagnets in our tests, so it is as sure as the calculated order and structure."}, "notes": ["The remaining notes are on the crystal's structure and ground state.", "r²SCAN puts the magnetic metals Cr, Fe and Co too low in energy beside many of their compounds, so one that has been made can seem unstable, most of all where that element is among its competing phases.", "r²SCAN can give a metal moments that are too large, or that the real one lacks, and can choose the wrong order."], "structure": {"cell": {"a": 4.652, "c": 4.817}, "sites": [["Mo", "2e", 0, 0, 0.25], ["Cr", "4k", 0.2562, 0.5, 0.5], ["Si", "2c", 0, 0.5, 0]], "relaxed_in": "r²SCAN", "starting_structure": "a calculated one from the Open Quantum Materials Database"}, "values": {"is_altermagnet": false, "largest_spin_moment_within_a_sphere_μB": 1.85}, "ground_state": {"method": "r²SCAN", "program": "dft", "energy_above_hull_meV_per_atom": 82, "magnetic_order": "antiferromagnetic"}, "notes_on_the_results": {"notes": ["In the calculated order, spins are opposed in all of the Cr–Cr pairs at 2.27 Å and in all at 2.38 Å. The real crystal's pattern can be another.", "It isn't an altermagnet, since an inversion takes one spin's atoms to the other's, which makes the two spins' bands the same at every k-point. None of the orders that were searched is one."]}}